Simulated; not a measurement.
{"formula": "Lu2Zn17", "space_group": "R-3m", "property": "optical response and colour of a metal", "method": {"name": "r²SCAN", "program": "dft", "known_error": "In our tests on 21 metals, its reflectance near 633 nm missed the measured one by 4 percentage points in the median, but by 19 to 28 in copper, TiN and AuAl₂, and in an earlier test by 38 in VN."}, "notes": ["The spectrum is that of independent particles, without local fields or spin–orbit coupling. The free electrons' damping isn't calculated, but taken as 0.1 eV. The transitions between bands are smeared by 0.1 eV, and their lifetimes, which would smooth peaks and dips, are left out.", "A reflectance is a flat surface's at normal incidence, and the colour is that of its mirror reflection in daylight. They and ε are means over polarisations. The film is free-standing and has that mean ε, and the sunlight is AM1.5G. The sphere is far smaller than the wavelength, and a value for a range is a mean over photon energy. The dip is the lowest clear local minimum from 390 to 750 nm, and its place is only rough.", "The lowest plasmon is taken as the first energy at which ε₁ rises through zero with an ε₂ under 2, or under 5 if that zero is sharp. The strongest peak of energy loss can lie far higher. Over 8 eV ε₁ often grazes zero, so the plasmon can be many eV wide, and another zero could have counted. Its energy hasn't been tested against measurement."], "values": {"unscreened_plasma_energy_of_free_electrons_eV": 4.54, "least_unscreened_plasma_energy_over_polarisations_eV": 4.46, "polarisation_of_plasmon_and_onset": "none, as they are those of the mean ε", "lowest_plasmon_eV": 12.56, "interband_onset_eV": null, "reflectance_percent": {"450 nm": 67, "550 nm": 60, "633 nm": 60, "650 nm": 61}, "permittivity_at_633_nm": {"ε1": -2.0, "ε2": 29}, "dip_in_reflectance": {"wavelength_nm": 580, "reflectance_percent": 59}, "interband_ε2": {"0.5 eV": 103, "0.75 eV": 74, "1 eV": 44, "1.25 eV": 30, "1.5 eV": 30, "2 eV": 28, "3 eV": 22, "5 eV": 5.1}, "plasmonic_quality_−ε1/ε2_at_633_nm": 0.07, "colour_CIELAB": {"L*": 82, "a*": 1, "b*": -6, "C*": 6}, "sunlight_absorbed_by_an_opaque_piece_percent": 34, "daylight_through_a_10_nm_film_percent": 14, "width_of_hyperbolic_range_eV": 0.0, "absorption_of_a_small_sphere_in_water_um2_per_um3": {"400 to 700 nm": 8.7, "700 to 1350 nm": 4.1}, "mean_interband_ε2_from_800_to_2500_nm": 52}, "structure": {"cell": {"a": 8.789, "c": 12.913}, "sites": [["Lu", "6c", 0, 0, 0.3346], ["Zn", "6c", 0, 0, 0.0998], ["Zn", "9d", 0.5, 0, 0.5], ["Zn", "18f", 0.2987, 0, 0], ["Zn", "18h", 0.1619, 0.8381, 0.4858]], "relaxed_in": "r²SCAN", "starting_structure": "a measured one from the Crystallography Open Database"}, "ground_state": {"method": "r²SCAN", "program": "dft", "energy_above_hull_meV_per_atom": 0, "magnetic_order": "none"}, "notes_on_the_results": {"notes": ["The free electrons' plasma energy is 4.54 eV (4.5 across c and 4.7 along c). The mean ε₁ first rises through zero at 1.47 eV, but with an ε₂ of 30 that is too damped to count as a plasmon. The lowest zero that is sharp, or has little loss, is the plasmon at 12.56 eV.", "The mean ε₂ of the transitions between bands is already over 1 at 0.3 eV, the lowest energy that is looked at, so no onset is given. A clear window, in which it stays under 1 just above the plasmon, is looked for only where the plasmon lies under 5 eV.", "At 633 nm, depending on the polarisation, it reflects 62% across c and 57% along c, a contrast of 4 points by the unrounded values.", "The absorption of a small sphere of it in water has no strong, clear peak between 0.5 and 5 eV, but rises to 65 μm² per μm³ by 5 eV. The sphere's plasmon needs ε₁ near −3.5 and a small ε₂.", "From 1.99 eV to 2.38 eV, ε₁ is negative for one polarisation and positive for another, and that is the widest of several such stretches. But to count as hyperbolic it has to be larger in size than ε₂ in both, and no such range is 0.05 eV wide. Within that stretch it comes nearest at 2.04 eV, where ε is −2.3 + 30i across c and 2.2 + 24i along c."]}, "run_times": {"this_property": ["r²SCAN single point with independent-particle optics (19 atoms, 200 k-points, 226 bands, k·p interpolation between the k-points): 4.2 min on 4 vCPUs (AMD EPYC)."]}}